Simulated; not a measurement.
{"formula": "CsBe2VF8", "space_group": "R-3", "property": "electric field gradients and quadrupole couplings", "method": {"name": "r²SCAN+U (U = 1 eV on V)", "program": "dft", "known_error": "In our tests on 74 crystals, none a known magnet or with a U, 83 quadrupole couplings lay typically 10% from the measured ones, but small ones can be far off, and in four salts with nearly degenerate d orbitals Fe's Mössbauer splittings were mostly 1.6 to 3 times too large."}, "notes": ["The gradients are for atoms at rest. Vzz is the tensor's principal value of largest size. A coupling is the size of eQVzz/h, for the isotope's tabulated quadrupole moment Q (Stone, IAEA, INDC(NDS)-0833, 2021). A site's number counts its element's sites in the structure's order.", "The gradients are those of the magnetic state, whose order, uneven filling of the orbitals or slight distortion can give a site a gradient or an asymmetry that the structure's symmetry forbids. Where it makes a site's atoms differ, the largest is given. An NQR line leaves out the hyperfine field of that order, which would split it.", "The remaining notes are on the crystal's structure and ground state.", "In our tests on five chlorides and bromides, the gap in r²SCAN with a U was up to 1.5 eV too narrow. We have tested no fluoride, whose gap may be several eV too narrow.", "r²SCAN+U can choose the wrong magnetic order, or give one to a crystal that really has none."], "caution": "The crystal's structure or ground state is in some doubt; see the notes after the results.", "values": {"sites": {"Cs": {"Vzz_1e21_V_per_m2": 9.75, "asymmetry": 0.0, "isotope": "133Cs", "quadrupole_coupling_size_MHz": 0.808, "highest_NQR_line_MHz": 0.173}, "Be": {"Vzz_1e21_V_per_m2": -0.39, "asymmetry": 0.0, "isotope": "9Be", "quadrupole_coupling_size_MHz": 0.494, "highest_NQR_line_MHz": 0.247}, "V": {"Vzz_1e21_V_per_m2": 8.26, "asymmetry": 0.0, "Vzz_axis": "along c", "isotope": "51V", "quadrupole_coupling_size_MHz": 10.4, "highest_NQR_line_MHz": 2.23}, "F1": {"Vzz_1e21_V_per_m2": 5.39, "asymmetry": 0.0}, "F2": {"Vzz_1e21_V_per_m2": 9.29, "asymmetry": 0.16}}}, "structure": {"cell": {"a": 4.906, "c": 25.697}, "sites": [["Cs", "3a", 0, 0, 0], ["Be", "6c", 0, 0, 0.2328], ["V", "3b", 0, 0, 0.5], ["F", "6c", 0, 0, 0.2907], ["F", "18f", 0.0139, 0.3921, 0.8775]], "relaxed_in": "r²SCAN+U (U = 1 eV on V)", "starting_structure": "a calculated one from the Alexandria database"}, "ground_state": {"method": "r²SCAN+U", "program": "dft", "energy_above_hull_meV_per_atom": 5, "magnetic_order": "ferromagnetic", "kind_of_order_is_decided_in_this_method": false}, "notes_on_the_results": {"notes": ["By Löwdin's projections, V's d orbitals hold 3.03 electrons, and dxy + dx²−y² − (dxz + dyz)/2 − dz² is +0.55, with z along the axis of Vzz. These counts move charge from anions to cations, so they compare only between sites with like neighbours, and to about 0.03 electron. A positive imbalance makes Vzz more positive, but uneven p orbitals, which aren't counted, often outweigh it.", "The remaining notes are on the crystal's structure and ground state.", "The magnetic order is undecided, since the lowest states are too close to rank with confidence.", "The electrons with a U may settle in several states, and this is the lowest that a search found in this cell."]}, "run_times": {"this_property": ["r²SCAN+U single point with electric field gradients (12 atoms, 256 k-points, spin-polarised): 11 s on 16 vCPUs (Intel Xeon).", "r²SCAN+U single point (12 atoms, 256 k-points, spin-polarised): 9 s on 16 vCPUs (Intel Xeon).", "Together these used 5.3 vCPU-minutes."]}}